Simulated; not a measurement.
{"formula": "MnAlCr2Se6", "space_group": "R3", "property": "lattice thermal conductivity", "of": {"temperature_K": 300}, "method": {"name": "the phonons' Boltzmann equation with three-phonon, four-phonon and isotope scattering but none by electrons or spins, and wave-like tunnelling between branches, on forces from r²SCAN", "program": "The DFT code, phono3py 4.13 and FourPhonon 1.3, with our own scripts for the force constants", "known_error": "In our test on six metals, against the lattice's part in published calculations that have the electrons' scattering, three came within 15% and three were about 2 to 4 times too high, and four carbides and nitrides that we checked for their high values were 4 to 9 times too high."}, "notes": ["The crystal is taken as perfectly ordered, and any mixing of its elements on one kind of site, as in a solid solution, would usually lower the conductivity, and greatly if their masses differ widely.", "The conductivity is a mean over directions, for the perfect lattice as it is at 0 K, whether or not that survives to this temperature.", "The force constants were fitted to the forces in 142 randomly displaced supercells, without the long-range forces of Born charges, which need a gap.", "The forces are those of the ferromagnetic state that was calculated, at 0 K. Heat that the spins carry is left out, and so is their scattering of phonons. That scattering would lower the lattice's part, above all where the spins are disordered.", "In r²SCAN the crystal has no gap, or one of under 0.1 eV. Heat that electrons carry, which is most of a good metal's, is left out, and so is their scattering of phonons. In our test, InAs, InSb and black phosphorus, whose calculated gaps are under 0.1 eV, came within 13% of their measured conductivities. Cu, TiC and θ-TaN came within 15% of the lattice's part in published calculations that have that scattering, but W was 4 times as high. Al was about 2 to 3.5 times as high as published even without it. TiN, HfN, TaC and NbC, which were checked for their high values, were 4 to 9 times as high as published lattice parts.", "The strongest bonds set the cubic forces' share, which says little of a loosely held atom.", "The carriers' medians are weighted by the heat that each mode carries, and that of the free path needn't be the product of the other two. These medians follow whichever modes still carry the heat, so more scattering can raise them.", "Branches are counted from the lowest at each wavevector.", "The phonons' mesh has 1,089 wavevectors, and a listed mode's share of the heat is that of all its equivalent wavevectors together. The modes nearest Γ also stand for the longer waves that the mesh misses, so their shares, and those of the lowest frequencies, depend on the mesh.", "Tunnelling between branches is in the conductivity, and is left out of the shares of the heat and of the medians.", "An element's sites are numbered in the order in which the structure lists them.", "The heat capacity and the diffusivity too are the vibrations' alone.", "The supercells' electrons are smeared by 0.2 eV, which weakens any anomaly that comes from the Fermi surface.", "Wavevectors q are in the reciprocal axes of the conventional cell.", "The remaining notes are on the crystal's structure and ground state.", "Without a U, r²SCAN can turn an insulating sulfide or selenide with moments into a metal, as r²SCAN did GaV₄S₈ in our tests, though most such metals had no gap in HSE06 either.", "r²SCAN can give a metal moments that are too large, or that the real one lacks, and can choose the wrong order."], "caution": "The crystal's structure or ground state is in some doubt; see the notes after the results.", "values": {"conductivity_W_per_m_K": 4.6, "conductivity_by_axis_W_per_m_K": {"a": 4.1, "b": 4.1, "c": 5.4}, "isotopically_pure_conductivity_W_per_m_K": 4.6, "conductivity_in_100_nm_grains_W_per_m_K": 3.1, "conductivity_by_axis_within_one_100_nm_grain_W_per_m_K": {"a": 2.9, "b": 2.9, "c": 3.6}, "frequency_below_which_heat_is_carried_in_100_nm_grains_cm-1": {"50%": 63, "90%": 131}, "percent_of_heat_by_the_lowest_three_branches_in_100_nm_grains": 76, "lattice_thermal_diffusivity_mm2_per_s": 2.4, "isochoric_heat_capacity_MJ_per_m3_K": 1.9, "heat_carriers": {"median_free_path_nm": 37, "median_speed_km_per_s": 2.4, "median_lifetime_ps": 13, "percent_of_heat_capacity_that_carries_half_the_heat": 1.3}, "frequency_below_which_heat_is_carried_cm-1": {"50%": 55, "90%": 111}, "percent_of_heat_by_frequency_cm-1": {"0 to 20": 4, "20 to 40": 27, "40 to 60": 25, "60 to 80": 24, "80 to 100": 8, "100 to 120": 4, "120 to 140": 2, "140 to 160": 3, "over 160": 3}, "percent_of_heat_by_branch": {"1": 29, "2": 25, "3": 29, "4": 3, "5": 1, "6": 1, "7 to 30": 11}, "modes_that_carry_the_most_heat": [{"branch": 3, "at": "q = (1/11, 0, 0)", "equivalent_wavevectors": 6, "frequency_cm-1": 26, "speed_km_per_s": 4.8, "lifetime_ps": 55, "percent_of_heat": 5.2}, {"branch": 3, "at": "q = (0, 0, 1/3)", "equivalent_wavevectors": 2, "frequency_cm-1": 30, "speed_km_per_s": 4.6, "lifetime_ps": 98, "percent_of_heat": 3.9}, {"branch": 1, "at": "q = (1/11, 0, 1/3)", "equivalent_wavevectors": 6, "frequency_cm-1": 21, "speed_km_per_s": 2.5, "lifetime_ps": 110, "percent_of_heat": 2.8}, {"branch": 3, "at": "q = (1/11, 1/11, 0)", "equivalent_wavevectors": 6, "frequency_cm-1": 45, "speed_km_per_s": 4.6, "lifetime_ps": 26, "percent_of_heat": 1.8}, {"branch": 3, "at": "q = (1/11, 0, 1/3)", "equivalent_wavevectors": 6, "frequency_cm-1": 40, "speed_km_per_s": 4.5, "lifetime_ps": 21, "percent_of_heat": 1.8}, {"branch": 2, "at": "q = (0, 1/11, 1/3)", "equivalent_wavevectors": 6, "frequency_cm-1": 21, "speed_km_per_s": 2.5, "lifetime_ps": 60, "percent_of_heat": 1.6}, {"branch": 3, "at": "q = (0, 1/11, 1/3)", "equivalent_wavevectors": 6, "frequency_cm-1": 41, "speed_km_per_s": 4.6, "lifetime_ps": 18, "percent_of_heat": 1.6}, {"branch": 2, "at": "q = (1/11, 0, 0)", "equivalent_wavevectors": 6, "frequency_cm-1": 15, "speed_km_per_s": 2.8, "lifetime_ps": 49, "percent_of_heat": 1.6}], "heat_capacity_weighted_anharmonic_linewidth_percent_of_frequency": 1.6, "cubic_forces_at_classical_thermal_displacements_percent_of_harmonic": 19, "four_phonon_percent_of_heat_carrying_phonons_scattering": 4, "tunnelling_percent_of_conductivity": 4}, "structure": {"cell": {"a": 6.416, "c": 17.237}, "sites": [["Mn", "3a", 0, 0, 0], ["Al", "3a", 0, 0, 0.4972], ["Cr", "3a", 0, 0, 0.1917], ["Cr", "3a", 0, 0, 0.6899], ["Se", "9b", 0.0267, 0.669, 0.2615], ["Se", "9b", 0.0229, 0.3536, 0.7635]], "relaxed_in": "r²SCAN", "starting_structure": "a calculated one from the Alexandria database"}, "ground_state": {"method": "r²SCAN", "program": "dft", "energy_above_hull_meV_per_atom": 93, "magnetic_order": "ferromagnetic"}, "notes_on_the_results": {"notes": ["The conductivity would be 4% higher without four-phonon scattering, and unchanged in the relaxation-time approximation.", "Our own correction for the longest sound waves, which phono3py's mesh samples poorly, gives 10% of the conductivity.", "The grains' walls are taken to scatter every phonon. The conductivity in grains includes 0.19 W/(m K) of tunnelling, which was calculated again with the walls' scattering added to the modes' widths. The values by axis within one grain include tunnelling.", "Tunnelling isn't calculated again for the mean values without four-phonon scattering and with one isotope of each element, but is held at 0.19 W/(m K).", "By the fitted force constants, the lowest optical mode at Γ is 101 cm⁻¹, with 92% of its kinetic energy on Se (54% on Se2 and 38% on Se1); and the lowest mode of the waves that double the cell, at q = (0, 1/2, 1), is 61 cm⁻¹, with 74% of its kinetic energy on Se (38% on Se1 and 36% on Se2) and 14% on Cr. A mode can be low because its atoms are heavy, so these shares needn't show which atom is held most loosely.", "A separate calculation of its harmonic spectrum, by frozen waves, found no imaginary mode at its own wavevectors.", "The remaining notes are on the crystal's structure and ground state.", "The Mn ions lie on a symmetry axis and, by a rough count from the net moment, may have their d level partly filled, and no run started from a Jahn–Teller distortion that alternates from ion to ion. So r²SCAN could have missed a gap that needs such a distortion, or an order of the orbitals or charges."]}, "run_times": {"this_property": ["Drawing of randomly displaced supercells: 2 s on 4 vCPUs (AMD EPYC).", "r²SCAN single point, 146 runs (spin-polarised): from 22 s (30 atoms, 36 k-points) to 3.7 min (50 atoms, 24 k-points) on 16 vCPUs, summing to 2.4 h.", "phono3py and FourPhonon, phonon Boltzmann transport with three-phonon scattering and randomly sampled four-phonon processes, after a fit of force constants to given forces (10 atoms, 1,089 three-phonon q-points): 4.6 min on 16 vCPUs (AMD EPYC).", "Together these used 40 vCPU-hours."]}}